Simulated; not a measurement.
{"property": "how strain changes a point defect's energies", "host": "bcc W", "formula": "W", "defect": "Ru on a site of W", "symbol": "Ru_W", "method": "Plane-wave PAW DFT, in a supercell of 128 sites with 6×6×6 k-points, Methfessel–Paxton smearing of 0.2 eV and the defect's own symmetry, at 0 K and without vibrations, dispersion or spin–orbit coupling. It started on that site and was rattled and relaxed, and no other site was searched. PBEsol relaxed the atoms to 0.005 eV/Å without strain, and to 0.01 at each strain of the series. r²SCAN and RPBE each moved the atoms again, without strain. Each method has its own lattice and elastic constants, and its cutoff's middle is 390 eV in PBEsol, 450 eV in r²SCAN and 390 eV in RPBE. Each relaxed cell was searched for lower electronic states of that symmetry. A strained one starts from the unstrained structure and magnetic order, so another form may come lower under strain. Dipoles come from the stress less the perfect supercell's, averaged over the defect's own symmetry.", "known_error": "On about 4×4×4 k-points the main method (PBEsol, or RPBE in Fe, Co and Ni) missed 63 measured volumes of solutes and vacancies in elemental metals by just over 25% of their mean size on average, with every clear sign right, which narrowly fails a mark that was set beforehand. It was worst in iron and for both vacancies that were checked, whose contractions came out about twice the measured ones. No compound was checked. The series' departures from straight lines depend on the k-mesh, and are unsure.", "definitions": "Strain and stress are positive in tension. The conventional cell's a lies along x and its b in the plane of x and y, and tensors are listed as xx, yy, zz, yz, xz and xy. The elastic dipole is minus the formation energy's slope in the strain, with the atoms' chemical potentials fixed. The relaxation volume is that energy's slope in the pressure, where 1 Å³ is 6.24 meV/GPa. It's the crystal's change of volume at a fixed number of sites. An atom's listed neighbours are only its nearest, and may leave out bonds that are over about a tenth longer. Under biaxial strain the crystal is a film on the named plane with a free face, and under uniaxial stress a bar along the named direction with free sides, both by linear elasticity.", "notes": [], "host_crystal": {"space_group": "Im-3m", "a_b_c_Å": {"PBEsol": [3.154, 3.154, 3.154], "r²SCAN": [3.169, 3.169, 3.169], "RPBE": [3.197, 3.197, 3.197]}, "volume_per_atom_Å3": {"PBEsol": 15.69, "r²SCAN": 15.91, "RPBE": 16.34}, "bulk_modulus_GPa": {"PBEsol": 322, "r²SCAN": 319, "RPBE": 293}, "elastic_constants_in_PBEsol_GPa": {"C11": 549, "C12": 209, "C44": 149}}, "structure_in_PBEsol": {"point_group_within_0.04_Å": "m-3m", "in_words": "One Ru has 8 W at 2.74 Å, and lies on a site of W, which in the perfect crystal has 8 neighbours at a mean 2.73 Å.", "nearest_atoms_Å": ["Ru 0.00 0.00 0.00", "W 1.58 1.58 -1.58", "W -1.58 -1.58 1.58", "W -1.58 -1.58 -1.58", "W -1.58 1.58 -1.58", "W 1.58 1.58 1.58", "W 1.58 -1.58 -1.58", "W 1.58 -1.58 1.58", "W -1.58 1.58 1.58"]}, "Bader_charges_and_volumes_in_PBEsol": "Ru -0.68 e and 16.2 Å³", "elastic_dipole_eV": {"PBEsol": [-3.9, -3.9, -3.9, 0.0, 0.0, 0.0], "r²SCAN": [-3.9, -3.9, -3.9, 0.0, 0.0, 0.0], "RPBE": [-3.3, -3.3, -3.3, 0.0, 0.0, 0.0]}, "relaxation_volume_Å3": {"PBEsol": -1.9, "r²SCAN": -1.9, "RPBE": -1.8}, "slopes_of_the_formation_energy": {"meV_per_%_of_biaxial_strain": {"(1 1 0)": {"PBEsol": 45, "r²SCAN": 46, "RPBE": 39}}, "meV_per_%_of_strain_under_uniaxial_stress": {"[1 0 0]": {"PBEsol": 17, "r²SCAN": 18, "RPBE": 15}}}, "agreement_of_the_methods": "Each of the defect's volumes and slopes has 3 methods. Of the 3 that aren't close to zero, they agree on every sign, and their range is a median 15% of the largest size.", "series_in_PBEsol": {"hydrostatic_pressure": {"volume_change_%": [-1.5, 0.0, 1.5], "pressure_GPa": [5.0, 0.0, -4.67], "defect": {"change_in_formation_energy_meV": [-60, 0, 56], "mean_distance_from_Ru_to_its_8_nearest_W_Å": [2.73, 2.744, 2.757]}}, "biaxial_strain_on_(1 1 0)": {"strain_%": [-2.0, -1.0, 0.0, 1.0, 2.0], "stress_GPa": [-12.59, -5.97, 0.0, 5.35, 10.14], "volume_change_per_unit_strain": 1.17, "defect": {"change_in_formation_energy_meV": [-116, -52, 0, 39, 69], "mean_distance_from_Ru_to_its_8_nearest_W_Å": [2.721, 2.732, 2.744, 2.755, 2.766]}}, "uniaxial_stress_along_[1 0 0]": {"strain_%": [-1.0, 0.0, 1.0], "stress_GPa": [-4.45, 0.0, 4.21], "volume_change_per_unit_strain": 0.45, "defect": {"change_in_formation_energy_meV": [-24, 0, 11], "mean_distance_from_Ru_to_its_8_nearest_W_Å": [2.739, 2.744, 2.748]}}}, "run_times": ["PBEsol relaxation, in the DFT code (128 atoms): 61 s on 32 vCPUs (Intel Xeon).", "PBEsol relaxation and search for lower states of the perfect supercell, in the DFT code (128 atoms): 66 s on 32 vCPUs (AMD EPYC).", "PBEsol relaxation and search for lower states, in the DFT code (128 atoms): 660 s on 32 vCPUs (Intel Xeon).", "PBEsol relaxations and searches for lower states under strain of the perfect supercell, in the DFT code, 3 runs (128 atoms): 230 to 774 s each on 32 vCPUs (AMD EPYC).", "PBEsol relaxations and searches for lower states under strain, in the DFT code, 3 runs (128 atoms): 988 to 2,066 s each on 32 vCPUs (AMD EPYC, Intel Xeon).", "r²SCAN relaxation and search for lower states of the perfect supercell, in the DFT code (128 atoms): 96 s on 32 vCPUs (AMD EPYC).", "r²SCAN relaxation and search for lower states, in the DFT code (128 atoms): 775 s on 32 vCPUs (AMD EPYC).", "RPBE relaxation and search for lower states of the perfect supercell, in the DFT code (128 atoms): 68 s on 32 vCPUs (AMD EPYC).", "RPBE relaxation and search for lower states, in the DFT code (128 atoms): 482 s on 32 vCPUs (Intel Xeon)."]}